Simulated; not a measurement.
{"material": "PbHf₀.₇₅Ge₀.₂₅O₃/PbHfO₃ on PbHfO₃(001)", "family": "junctions of perovskite oxides", "design": {"substrate": "PbHfO3", "face": "001", "first": "PbHf0.75Ge0.25O3", "second": "PbHfO3"}, "junction": "PbHf₀.₇₅Ge₀.₂₅O₃/PbHfO₃ on PbHfO₃(001)", "structure": "perovskite", "substrate": "PbHfO₃", "face": "(001)", "method": {"program": "dft", "version": "0.2.0 for most permittivities and relaxations of superlattices", "settings": "PAW at 520 eV. Each layer is relaxed in r²SCAN as a strained bulk crystal. Its band edges are those of a dielectric-dependent hybrid, which is PBE0 with its share of exact exchange set once to the inverse of the layer's electronic permittivity in r²SCAN. r²SCAN adds the shifts from a finer k-mesh and from spin–orbit coupling. The potentials at the atoms of an r²SCAN superlattice line up the two layers, whose middles are held while the interfaces relax, and the barriers are the mean of its two interfaces'."}, "check_against_measurements": {"summary": "The barrier for holes was compared with five measured junctions (Schafranek et al., 2011; Treske et al., 2015; Baniecki et al., 2017; Kim et al., 2019; Hoffmann et al., 2026), which are too few for a verdict. Two of the five are photoemission values that their authors think 0.3 and 0.4 eV too small, and two more junctions were left out since laboratories disagree. Its mean error was 0.58 eV in a value, more than the measured values' mean size of 0.34 eV, and 0.43 eV in a change between two junctions, which beats predicting no change (0.73 eV) only through one of the five. Two barriers calculated as 1.1 eV were measured as 0.16 and 0.30 eV, and one calculated as −0.54 eV as 0.15 eV. HSE06, which hadn't been chosen beforehand, did better on the same five, with 0.37 eV in a value and 0.16 eV in a change. The barrier for electrons did worse than predicting no change, with a mean error of 1.2 eV on six junctions, whose values were derived from valence offsets and gaps, or from tunnelling fits that their authors call underestimates (Kim et al., 2017 and 2019; Cho et al., 2021). Alloys and the gaps are unchecked.", "properties": {"barrier for holes": {"bar": "missed, with too few cases, an error in a change of 0.43 eV, against a bar of 0.35 and 0.73 for predicting no change, and an error in a value of 0.58 eV, against a bar of 0.17", "least_change_taken_as_resolved": "0.75 eV"}}, "failed": {"barrier for electrons": "an error in a change of 0.83 eV, against a bar of 0.13 and 0.27 for predicting no change"}}, "warnings": "An alloy is one small ordered cell, the interfaces are undoped, and the atoms don't vibrate. Whether a layer could be grown, or would relax its strain, separate or take another structure, is untested. Each bulk layer keeps a centre of inversion, so a ferroelectric is calculated unpolarised. The superlattice's free planes can polarise. In five junctions with a titanate, barring their moves in the plane changed the r²SCAN line-up by up to 0.05 eV. Relaxed in the DFT code's r²SCAN, eleven alloys' lattice constants lay from 0.1% below to 0.8% above the interpolated ones, so an alloy's strains can be out by that much. Two B cations in equal amounts are in rock-salt order, whose gap may be far from a random alloy's. The layers share an AO plane at one interface and a BO₂ plane at the other, and the barriers are the mean of the two. Those planes leave no charge even where the cations' valences differ, so any electron gas is left out.", "definitions": "The barrier for electrons is the second layer's conduction edge less the first's, and that for holes is the first's valence edge less the second's. Of the four methods, the last is the result, and the only one that the check against measurements speaks of. The substrate only sets the lattice in the plane. Strain is positive under tension, against a lattice that in an alloy is interpolated linearly between calculated ones.", "barriers_from_the_first_layer_into_the_second_eV": {"r²SCAN": {"electrons": 0.193, "holes": -0.108}, "HSE06": {"electrons": 0.212, "holes": -0.131}, "dielectric-dependent hybrid": {"electrons": 0.21, "holes": -0.124}, "that hybrid with spin–orbit coupling": {"electrons": 0.222, "holes": -0.128}}, "calculated_alignment": "staggered (type II)", "layers": [{"material": "PbHf₀.₇₅Ge₀.₂₅O₃", "is_an_ordered_model_of_an_alloy": true, "strains_along_the_cell_vectors_in_the_plane_percent": [1.68, 1.68], "principal_strains_in_the_plane_percent": [1.68, 1.68], "strain_along_the_growth_percent": -0.84, "mean_bonds_A": {"Hf–O": 2.091, "Ge–O": 1.958}, "mean_B_O_B_angles_degrees": {"in the plane": 165.1, "across the plane": 164.0}, "electronic_permittivity_r2scan": 5.77, "share_of_exact_exchange": 0.173, "orbitals_of_the_edges_r2scan": {"valence": {"O 2p": 0.759, "Pb 6s": 0.229, "Pb 6p": 0.005}, "conduction": {"O 2s": 0.161, "O 2p": 0.06, "Hf 5s": 0.007, "Hf 6s": 0.007, "Hf 5d": 0.041, "Pb 6p": 0.723}}, "gap_eV": {"r²SCAN": 3.039, "HSE06": 3.615, "dielectric-dependent hybrid": 3.757, "that hybrid with spin–orbit coupling": 3.39}, "structure_before_relaxing_A": {"symbols": ["O", "O", "O", "O", "O", "O", "O", "O", "O", "O", "O", "O", "Hf", "Hf", "Hf", "Ge", "Pb", "Pb", "Pb", "Pb"], "cell": [[5.814, 0.0, 0.0], [0.0, 5.814, 0.0], [0.0, 0.0, 8.006614]], "positions": [[1.30815, 1.59885, -0.200152], [4.21515, 1.30815, 0.200152], [1.59885, 4.50585, -0.200152], [4.50585, 4.21515, 0.200152], [0.290719, 0.0, 2.001654], [2.616281, 2.907, 2.001654], [1.30815, 1.59885, 4.20346], [4.21515, 1.30815, 3.803155], [1.59885, 4.50585, 4.20346], [4.50585, 4.21515, 3.803155], [-0.290719, 0.0, 6.004961], [3.197719, 2.907, 6.004961], [0.0, 0.0, 0.0], [2.907, 2.907, 0.0], [0.0, 0.0, 4.003307], [2.907, 2.907, 4.003307], [2.907, 0.0, 2.001654], [0.0, 2.907, 2.001654], [2.907, 0.0, 6.004961], [0.0, 2.907, 6.004961]]}, "structure_after_relaxing_A": {"symbols": ["O", "O", "O", "O", "O", "O", "O", "O", "O", "O", "O", "O", "Hf", "Hf", "Hf", "Ge", "Pb", "Pb", "Pb", "Pb"], "cell": [[5.814, 0.0, 0.0], [0.0, 5.814, 0.0], [0.031591, -0.055167, 8.018875]], "positions": [[1.319343, 1.574105, 7.787623], [4.192931, 1.293288, 0.226511], [1.65266, 4.465545, 7.792364], [4.526248, 4.184728, 0.231252], [0.315937, -0.003727, 2.017311], [2.67477, 2.809281, 2.124387], [1.522631, 1.483104, 4.232868], [4.314493, 1.48374, 3.813831], [1.531098, 4.275092, 4.205044], [4.322959, 4.275728, 3.786007], [5.529654, -0.05144, 6.001564], [3.170821, 2.949552, 5.894487], [0.0, -0.0, 0.0], [2.907, 2.907, -0.0], [0.015795, -0.027584, 4.009437], [2.922795, 2.879416, 4.009437], [2.923332, 0.131009, 2.080682], [-0.111878, 2.931882, 2.070322], [2.922259, -0.186176, 5.938193], [0.143469, 2.826951, 5.948552]]}}, {"material": "PbHfO₃", "is_an_ordered_model_of_an_alloy": false, "strains_along_the_cell_vectors_in_the_plane_percent": [0.0, 0.0], "principal_strains_in_the_plane_percent": [0.0, 0.0], "strain_along_the_growth_percent": -0.1, "mean_bonds_A": {"Hf–O": 2.089}, "mean_B_O_B_angles_degrees": {"in the plane": 159.4, "across the plane": 159.1}, "electronic_permittivity_r2scan": 5.77, "share_of_exact_exchange": 0.173, "orbitals_of_the_edges_r2scan": {"valence": {"O 2p": 0.765, "Pb 6s": 0.226}, "conduction": {"O 2s": 0.151, "O 2p": 0.065, "Hf 5s": 0.009, "Hf 6s": 0.007, "Hf 5d": 0.074, "Pb 6p": 0.692}}, "gap_eV": {"r²SCAN": 3.124, "HSE06": 3.696, "dielectric-dependent hybrid": 3.843, "that hybrid with spin–orbit coupling": 3.484}, "structure_before_relaxing_A": {"symbols": ["O", "O", "O", "O", "O", "O", "O", "O", "O", "O", "O", "O", "Hf", "Hf", "Hf", "Hf", "Pb", "Pb", "Pb", "Pb"], "cell": [[5.814, 0.0, 0.0], [0.0, 5.814, 0.0], [0.0, 0.0, 8.222]], "positions": [[1.30815, 1.59885, -0.205556], [4.21515, 1.30815, 0.205556], [1.59885, 4.50585, -0.205556], [4.50585, 4.21515, 0.205556], [0.290692, 0.0, 2.0555], [2.616308, 2.907, 2.0555], [1.30815, 1.59885, 4.316556], [4.21515, 1.30815, 3.905444], [1.59885, 4.50585, 4.316556], [4.50585, 4.21515, 3.905444], [-0.290692, 0.0, 6.1665], [3.197692, 2.907, 6.1665], [0.0, 0.0, 0.0], [2.907, 2.907, 0.0], [0.0, 0.0, 4.111], [2.907, 2.907, 4.111], [2.907, 0.0, 2.0555], [0.0, 2.907, 2.0555], [2.907, 0.0, 6.1665], [0.0, 2.907, 6.1665]]}, "structure_after_relaxing_A": {"symbols": ["O", "O", "O", "O", "O", "O", "O", "O", "O", "O", "O", "O", "Hf", "Hf", "Hf", "Hf", "Pb", "Pb", "Pb", "Pb"], "cell": [[5.814, 0.0, 0.0], [0.0, 5.814, 0.0], [0.0, 0.0, 8.213996]], "positions": [[1.283316, 1.622323, 7.927614], [4.190316, 1.284677, 0.286381], [1.623684, 4.529323, 7.927614], [4.530684, 4.191677, 0.286381], [0.377226, 0.03562, 2.053499], [2.529774, 2.94262, 2.053499], [1.283316, 1.622323, 4.393379], [4.190316, 1.284677, 3.820616], [1.623684, 4.529323, 4.393379], [4.530684, 4.191677, 3.820616], [5.436774, -0.03562, 6.160497], [3.284226, 2.87138, 6.160497], [0.0, -0.0, 0.0], [2.907, 2.907, 0.0], [0.0, -0.0, 4.106998], [2.907, 2.907, 4.106998], [2.946276, -0.061024, 2.053499], [-0.039276, 2.845976, 2.053499], [2.867724, 0.061024, 6.160497], [0.039276, 2.968024, 6.160497]]}}], "superlattice": {"thicknesses_A": {"PbHf₀.₇₅Ge₀.₂₅O₃": 22.1, "PbHfO₃": 26.7}, "atoms_held": [1, 3, 6, 8, 11, 14, 17, 20, 23, 26, 29, 31, 34, 36, 39, 42, 45, 48, 51, 53, 56, 59, 63, 66, 70, 73, 76, 79, 82, 85, 89, 92, 95, 98, 102, 105, 108, 111, 115, 118], "structure_before_relaxing_A": {"symbols": ["O", "O", "O", "O", "O", "O", "O", "O", "O", "O", "O", "O", "O", "O", "O", "O", "O", "O", "O", "O", "O", "O", "O", "O", "O", "O", "O", "O", "O", "O", "O", "O", "O", "Hf", "Hf", "Hf", "Hf", "Hf", "Hf", "Hf", "Hf", "Ge", "Ge", "Ge", "Pb", "Pb", "Pb", "Pb", "Pb", "Pb", "Pb", "Pb", "Pb", "Pb", "Pb", "O", "O", "O", "O", "O", "O", "O", "O", "O", "O", "O", "O", "O", "O", "O", "O", "O", "O", "O", "O", "O", "O", "O", "O", "O", "O", "O", "O", "O", "O", "O", "O", "O", "O", "O", "O", "O", "O", "O", "Hf", "Hf", "Hf", "Hf", "Hf", "Hf", "Hf", "Hf", "Hf", "Hf", "Hf", "Hf", "Hf", "Pb", "Pb", "Pb", "Pb", "Pb", "Pb", "Pb", "Pb", "Pb", "Pb", "Pb", "Pb", "Pb"], "cell": [[5.814, 0.0, 0.0], [0.0, 5.814, 0.0], [0.086875, -0.151709, 48.747393]], "positions": [[1.374627, 1.477563, 48.516141], [1.319343, 1.574105, 7.787623], [1.350934, 1.518938, 15.806498], [4.224522, 1.238121, 8.245386], [4.256113, 1.182954, 16.264261], [1.707944, 4.369003, 48.520882], [1.65266, 4.465545, 7.792364], [1.684251, 4.410378, 15.811239], [4.557839, 4.129561, 8.250127], [4.58943, 4.074394, 16.269002], [0.315937, -0.003727, 2.017311], [0.347528, 5.755106, 10.036186], [0.379119, 5.699939, 18.055061], [2.67477, 2.809281, 2.124387], [2.706361, 2.754114, 10.143262], [2.737952, 2.698947, 18.162137], [1.522631, 1.483104, 4.232868], [1.554222, 1.427937, 12.251743], [1.585813, 1.37277, 20.270618], [4.314493, 1.48374, 3.813831], [4.346084, 1.428573, 11.832706], [4.377675, 1.373406, 19.851581], [1.531098, 4.275092, 4.205044], [1.562689, 4.219925, 12.223919], [1.59428, 4.164758, 20.242794], [4.322959, 4.275728, 3.786007], [4.35455, 4.220561, 11.804882], [4.386141, 4.165394, 19.823757], [5.529654, 5.76256, 6.001564], [5.561245, 5.707393, 14.020439], [3.170821, 2.949552, 5.894487], [3.202412, 2.894385, 13.913362], [3.234003, 2.839218, 21.932237], [0.0, 0.0, 0.0], [0.031591, 5.758833, 8.018875], [0.063182, 5.703666, 16.03775], [2.938591, 2.851833, 8.018875], [2.970182, 2.796666, 16.03775], [0.015795, 5.786416, 4.009437], [0.047386, 5.731249, 12.028312], [0.078977, 5.676082, 20.047187], [2.922795, 2.879416, 4.009437], [2.954386, 2.824249, 12.028312], [2.985977, 2.769082, 20.047187], [2.923332, 0.131009, 2.080682], [2.954923, 0.075842, 10.099557], [2.986514, 0.020675, 18.118432], [5.702122, 2.931882, 2.070322], [5.733713, 2.876715, 10.089197], [5.765304, 2.821548, 18.108072], [2.922259, 5.627824, 5.938193], [2.95385, 5.572657, 13.957068], [0.143469, 2.826951, 5.948552], [0.17506, 2.771784, 13.967427], [0.206651, 2.716617, 21.986302], [1.370191, 1.470614, 23.819023], [1.370191, 1.470614, 32.033019], [1.370191, 1.470614, 40.247015], [4.277191, 1.132968, 24.391786], [4.277191, 1.132968, 32.605782], [4.277191, 1.132968, 40.819778], [4.190316, 1.284677, 0.286381], [1.710559, 4.377614, 23.819023], [1.710559, 4.377614, 32.033019], [1.710559, 4.377614, 40.247015], [4.617559, 4.039968, 24.391786], [4.617559, 4.039968, 32.605782], [4.617559, 4.039968, 40.819778], [4.530684, 4.191677, 0.286381], [0.464101, 5.697911, 26.158904], [0.464101, 5.697911, 34.3729], [0.464101, -0.116089, 42.586896], [2.616649, 2.790911, 26.158904], [2.616649, 2.790911, 34.3729], [2.616649, 2.790911, 42.586896], [1.370191, 1.470614, 28.498784], [1.370191, 1.470614, 36.71278], [1.370191, 1.470614, 44.926776], [4.277191, 1.132968, 27.926021], [4.277191, 1.132968, 36.140017], [4.277191, 1.132968, 44.354013], [1.710559, 4.377614, 28.498784], [1.710559, 4.377614, 36.71278], [1.710559, 4.377614, 44.926776], [4.617559, 4.039968, 27.926021], [4.617559, 4.039968, 36.140017], [4.617559, 4.039968, 44.354013], [5.523649, 5.626671, 22.051906], [5.523649, 5.626671, 30.265902], [5.523649, 5.626671, 38.479898], [5.523649, 5.626671, 46.693894], [3.371101, 2.719671, 30.265902], [3.371101, 2.719671, 38.479898], [3.371101, 2.719671, 46.693894], [0.086875, 5.662291, 24.105405], [0.086875, 5.662291, 32.319401], [0.086875, 5.662291, 40.533397], [2.993875, 2.755291, 24.105405], [2.993875, 2.755291, 32.319401], [2.993875, 2.755291, 40.533397], [2.907, 2.907, 0.0], [0.086875, 5.662291, 28.212403], [0.086875, 5.662291, 36.426399], [0.086875, 5.662291, 44.640395], [2.993875, 2.755291, 28.212403], [2.993875, 2.755291, 36.426399], [2.993875, 2.755291, 44.640395], [3.033151, 5.601267, 26.158904], [3.033151, 5.601267, 34.3729], [3.033151, 5.601267, 42.586896], [0.047599, 2.694267, 26.158904], [5.861599, 2.694267, 34.3729], [5.861599, 2.694267, 42.586896], [2.954599, 5.723315, 22.051906], [2.954599, -0.090685, 30.265902], [2.954599, -0.090685, 38.479898], [2.954599, -0.090685, 46.693894], [0.126151, 2.816315, 30.265902], [0.126151, 2.816315, 38.479898], [0.126151, 2.816315, 46.693894]]}, "structure_after_relaxing_A": {"symbols": ["O", "O", "O", "O", "O", "O", "O", "O", "O", "O", "O", "O", "O", "O", "O", "O", "O", "O", "O", "O", "O", "O", "O", "O", "O", "O", "O", "O", "O", "O", "O", "O", "O", "Hf", "Hf", "Hf", "Hf", "Hf", "Hf", "Hf", "Hf", "Ge", "Ge", "Ge", "Pb", "Pb", "Pb", "Pb", "Pb", "Pb", "Pb", "Pb", "Pb", "Pb", "Pb", "O", "O", "O", "O", "O", "O", "O", "O", "O", "O", "O", "O", "O", "O", "O", "O", "O", "O", "O", "O", "O", "O", "O", "O", "O", "O", "O", "O", "O", "O", "O", "O", "O", "O", "O", "O", "O", "O", "O", "Hf", "Hf", "Hf", "Hf", "Hf", "Hf", "Hf", "Hf", "Hf", "Hf", "Hf", "Hf", "Hf", "Pb", "Pb", "Pb", "Pb", "Pb", "Pb", "Pb", "Pb", "Pb", "Pb", "Pb", "Pb", "Pb"], "cell": [[5.814, 0.0, 0.0], [0.0, 5.814, 0.0], [0.086875, -0.151709, 48.747393]], "positions": [[1.502883, 1.310444, 48.557533], [1.319343, 1.574105, 7.787623], [1.380438, 1.513676, 15.797248], [4.224522, 1.238121, 8.245386], [4.319345, 1.250167, 16.221647], [1.594676, 4.216422, 48.486848], [1.65266, 4.465545, 7.792364], [1.7214, 4.442244, 15.865504], [4.557839, 4.129561, 8.250127], [4.591403, 4.107014, 16.210161], [0.230353, -0.229987, 2.020071], [0.347528, 5.755106, 10.036186], [0.374096, 5.606414, 18.073958], [2.740027, 2.753029, 2.163856], [2.706361, 2.754114, 10.143262], [2.943809, 2.917539, 18.164268], [1.541373, 1.426433, 4.196313], [1.554222, 1.427937, 12.251743], [1.600909, 1.42003, 20.153901], [4.296425, 1.367855, 3.862601], [4.346084, 1.428573, 11.832706], [4.371584, 1.451085, 19.961268], [1.549372, 4.222998, 4.234539], [1.562689, 4.219925, 12.223919], [1.751227, 4.262152, 20.154031], [4.370887, 4.161533, 3.843148], [4.35455, 4.220561, 11.804882], [4.547355, 4.199415, 19.947496], [5.534067, 5.604334, 5.996621], [5.561245, 5.707393, 14.020439], [3.184762, 2.764451, 5.910062], [3.202412, 2.894385, 13.913362], [3.208914, 2.885801, 21.93018], [0.003163, 0.026056, -0.02374], [0.031591, 5.758833, 8.018875], [0.043751, 5.739683, 16.038825], [2.938591, 2.851833, 8.018875], [2.975147, 2.76082, 16.002825], [0.048939, 5.862833, 4.015353], [0.047386, 5.731249, 12.028312], [-0.006948, 5.862332, 20.047919], [2.932147, 2.934671, 4.041184], [2.954386, 2.824249, 12.028312], [2.899183, 2.74603, 20.057931], [2.962308, 0.262814, 2.096257], [2.954923, 0.075842, 10.099557], [2.802217, -0.37104, 18.147531], [5.708653, 3.129556, 2.084116], [5.733713, 2.876715, 10.089197], [5.588435, 2.944057, 18.101326], [2.940426, 5.94746, 5.954406], [2.95385, 5.572657, 13.957068], [0.09092, 3.063134, 5.95577], [0.17506, 2.771784, 13.967427], [-0.152258, 3.025668, 21.965024], [1.3852, 1.475758, 23.968249], [1.370191, 1.470614, 32.033019], [1.413253, 1.416811, 40.247508], [4.301437, 1.174646, 24.254447], [4.277191, 1.132968, 32.605782], [4.27174, 1.11256, 40.779758], [4.206866, 1.252334, 0.229585], [1.812466, 4.46409, 23.961546], [1.710559, 4.377614, 32.033019], [1.668966, 4.324188, 40.24377], [4.694612, 3.996913, 24.159188], [4.617559, 4.039968, 32.605782], [4.625274, 4.01792, 40.77726], [4.52608, 4.148015, 0.201589], [0.397077, 5.50155, 26.151447], [0.464101, 5.697911, 34.3729], [0.376645, -0.307297, 42.588384], [2.84843, 2.952317, 26.121645], [2.616649, 2.790911, 34.3729], [2.707297, 2.604406, 42.597139], [1.402724, 1.454436, 28.415245], [1.370191, 1.470614, 36.71278], [1.516614, 1.2988, 44.915957], [4.316139, 1.167998, 27.979613], [4.277191, 1.132968, 36.140017], [4.313533, 1.13383, 44.424707], [1.758971, 4.41248, 28.44111], [1.710559, 4.377614, 36.71278], [1.566846, 4.207231, 44.924474], [4.677942, 4.003551, 28.00575], [4.617559, 4.039968, 36.140017], [4.583833, 4.037307, 44.421722], [5.933336, 5.54377, 22.054704], [5.576417, 5.545028, 30.261359], [5.523649, 5.626671, 38.479898], [5.551857, 5.498964, 46.693459], [3.368835, 2.812086, 30.261608], [3.371101, 2.719671, 38.479898], [3.321337, 2.5917, 46.730755], [0.051764, 5.729428, 24.121158], [0.086875, 5.662291, 32.319401], [0.085846, 5.690101, 40.517133], [2.939773, 2.724827, 24.050484], [2.993875, 2.755291, 32.319401], [2.994633, 2.78466, 40.521925], [2.901625, 2.939951, 0.037516], [0.049665, 5.69923, 28.219376], [0.086875, 5.662291, 36.426399], [0.100934, 5.699636, 44.6425], [2.98828, 2.733777, 28.214102], [2.993875, 2.755291, 36.426399], [2.984838, 2.793341, 44.664215], [2.827507, 5.458248, 26.100955], [3.033151, 5.601267, 34.3729], [3.048846, 5.912534, 42.608958], [-0.107169, 2.863639, 26.119933], [5.861599, 2.694267, 34.3729], [5.842913, 2.996263, 42.607081], [2.733583, 5.531899, 21.989887], [2.900062, -0.170199, 30.251937], [2.954599, -0.090685, 38.479898], [2.985266, 0.10908, 46.717881], [0.054112, 2.897582, 30.226851], [0.126151, 2.816315, 38.479898], [0.107754, 3.013287, 46.718743]]}}, "run_times": ["r²SCAN relaxation of a strained layer in the DFT code, 4 runs (20 atoms): 68 to 132 s each on 16 vCPUs (AMD EPYC, Intel Xeon).", "r²SCAN bands and permittivity of a strained layer in the DFT code, 2 runs (20 atoms): 128 to 147 s each on 16 vCPUs (Intel Xeon).", "r²SCAN, HSE06, dielectric-dependent hybrid and spin–orbit levels of a strained layer in the DFT code, 2 runs (20 atoms): 195 to 343 s each on 16 vCPUs (AMD EPYC).", "r²SCAN relaxation of the superlattice (120 atoms): 1,268 s on 16 vCPUs (Intel Xeon)."]}